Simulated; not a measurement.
{"formula": "RbF", "space_group": "Fm-3m", "property": "the elastic constants, and the bulk, shear and Young's moduli", "method": {"name": "small strains, starting from the crystal as relaxed in revPBE", "program": "our DFT code", "run_in": "revPBE", "as_run": ["Our DFT code strained the relaxed crystal, in revPBE."], "in_general": "The cell is strained slightly along each independent direction, its atoms are relaxed, and the elastic constants are read from the stresses, in the ground state's own method and magnetic order. The moduli are Hill's means for a dense polycrystal at 0 K. They say how a perfect crystal gives at first, and nothing of when it yields or breaks. Our DFT code, VASP or ABINIT gives the forces and stresses, and our own scripts fit the constants to them. Outside our DFT code they also relax the atoms, and they correct VASP's stress for its cutoff."}, "notes": ["Our DFT code strained the relaxed crystal, in revPBE."], "values": {"bulk_modulus_in_GPa": 19, "shear_modulus_in_GPa": 11, "Young's_modulus_in_GPa": 28}, "structure": {"cell": {"a": 5.891}, "sites": [["Rb", "4a", 0, 0, 0], ["F", "4b", 0.5, 0.5, 0.5]], "relaxed_in": "revPBE", "starting_structure": "a measured one from the Crystallography Open Database"}, "notes_on_the_results": {"notes": ["Elastic constants in GPa (atoms relaxed under strains of about 1%): C₁₁ = 35.6, C₁₂ = 11.1, C₄₄ = 10.5.", "A polycrystal, by Hill's mean: bulk modulus 19.3 GPa, shear modulus 11.2 GPa, Young's modulus 28.1 GPa, Poisson's ratio 0.26."]}, "run_times": {"this_calculation": ["Our DFT code, revPBE relaxation in a fixed cell for the elastic constants, 2 runs (2 atoms, 7×7×7 k-mesh, 1 step): 1 s each on 4 vCPUs (Intel Xeon)."]}}